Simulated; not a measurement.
{"formula": "BiNiB3O7", "space_group": "Aem2", "property": "magnetic ordering temperature, exchange couplings and magnons", "method": {"name": "r²SCAN+U (U = 2.4 eV on Ni) fit to collinear orders' energies, with a classical Monte Carlo", "program": "The DFT code and UppASD 6.0.2", "known_error": "On oxides and fluorides with a U it was mostly too low, and came within a quarter of the measured ordering temperature for 7 of 9 in our first test but only 1 of 11 in a second, where it gave 0.1 to 2 times the measured one, and it was far too high for a ferromagnetic iodide."}, "notes": ["The couplings are from the energies of collinear orders, with the relaxed crystal held. 16 runs were made, in cells of up to 48 atoms. The k-meshes have 24 to 54 points.", "The magnons are from linear spin-wave theory without anisotropy.", "The Curie–Weiss temperature is much rougher than an ordering temperature, and can have the wrong sign where couplings compete.", "A coupling's neighbours are the number of such pairs that an atom of its first site has, on average.", "With the same couplings, quantum spins S would have mean-field and Curie–Weiss temperatures (S + 1)/S times as large as these classical ones.", "With a U the couplings and magnons may still be too strong. Classical spins order too low, which can hide that in the temperature.", "The values leave out spin–orbit coupling.", "The remaining notes are on the crystal's structure and ground state.", "In our tests on oxides of divalent Mn or Ni, the gap in r²SCAN with a U was mostly too narrow, by up to 1.8 eV.", "With spin–orbit coupling a gap in r²SCAN+U is usually too narrow, so it needn't be nearer the real one than the gap without.", "r²SCAN+U can choose the wrong magnetic order, or give one to a crystal that really has none."], "caution": "The crystal's structure or ground state is in some doubt; see the notes after the results.", "values": {"neel_temperature_K": 14, "mean_field_temperature_K": 20, "curie_weiss_temperature_K": -20, "model_keeps_the_order": true, "magnon_bandwidth_meV": 5.2, "fastest_magnon_speed_km_per_s": 3.4, "slowest_magnon_speed_km_per_s": 1.8, "mean_spins_with_what_they_induce_μB": {"Ni": 2.0}, "chief_couplings": [{"pair": "Ni–Ni", "distance_Å": 4.04, "neighbours": 2, "spins": "parallel", "J_meV": -0.05}, {"pair": "Ni–Ni", "distance_Å": 4.6, "neighbours": 2, "spins": "opposed", "J_meV": -0.13}, {"pair": "Ni–Ni", "distance_Å": 5.94, "neighbours": 2, "spins": "opposed", "J_meV": -0.34}, {"pair": "Ni–Ni", "distance_Å": 6.12, "neighbours": 4, "spins": "opposed", "J_meV": -1.04}, {"pair": "Ni–Ni", "distance_Å": 7.18, "neighbours": 4, "spins": "opposed", "J_meV": -0.01}, {"pair": "Ni–Ni", "distance_Å": 7.51, "neighbours": 4, "spins": "parallel", "J_meV": 0.01}, {"pair": "Ni–Ni", "distance_Å": 8.08, "neighbours": 2, "spins": "parallel", "J_meV": -0.02}]}, "structure": {"cell": {"a": 4.601, "b": 11.88, "c": 8.082}, "sites": [["Bi", "4c", 0.0448, 0.25, 0], ["Ni", "4a", 0, 0, 0.2003], ["B", "4b", 0.5, 0, 0.4455], ["B", "8d", 0.451, 0.1339, 0.6937], ["O", "4c", 0.3201, 0.25, 0.6858], ["O", "8d", 0.2417, 0.1389, 0.1899], ["O", "8d", 0.3114, 0.0729, 0.5497], ["O", "8d", 0.3224, 0.0767, 0.8427]], "relaxed_in": "r²SCAN+U (U = 2.4 eV on Ni)", "starting_structure": "a guess, made by putting other elements into another crystal's structure, and relaxing or resizing it with learned potentials"}, "ground_state": {"method": "r²SCAN+U", "program": "dft", "energy_above_hull_meV_per_atom": 0, "magnetic_order": "antiferromagnetic"}, "notes_on_the_results": {"notes": ["They are fitted to E = −Σ J e·e over pairs of unit vectors, so a positive J favours parallel spins. There are 7 couplings, out to 8.1 Å, which take in those of longer bonds. The fit misses the energies by 0.00 meV per spin, where those energies span 5.2 meV per spin.", "All of one atom's couplings add up to: Ni +5.06 meV. In such a sum each counts as positive where it favours this order. In the model, parallel spins lie 5.2 meV per spin above this order, with the structure held.", "In the model this order is stable against every small turn, so no spiral, canting or other order lies lower.", "The remaining notes are on the crystal's structure and ground state.", "The ground state's band edges weren't searched for again with spin–orbit coupling, so its gap with that may be too wide."]}, "run_times": {"this_property": ["r²SCAN+U single point, 15 runs (spin-polarised): from 15 s (24 atoms, 54 k-points) to 39 s (48 atoms, 24 k-points) on 16 vCPUs, summing to 6.0 min.", "r²SCAN+U single point (24 atoms, 54 k-points, spin-polarised): 62 s on 4 vCPUs (AMD EPYC).", "UppASD, classical Heisenberg Monte Carlo temperature scan with the model's ground state and spin waves (4 spins and 40 couplings per cell, supercells of some thousands of spins): 17 s on 16 vCPUs (Intel Xeon).", "Together these used 1.8 vCPU-hours."]}}